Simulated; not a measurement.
{"formula": "AsI3", "space_group": "R-3", "property": "relaxed structure and ground state", "method": {"name": "LAK", "program": "VASP 6.6.1", "in_general": "The crystal is relaxed with density functional theory in VASP, a plane-wave PAW code, using LAK, a meta-GGA functional, with spin. DFT starts from a learned potential's guess (PET-MAD or PET-OMat) where that lies near the starting structure, and from the starting structure too where the guess goes far. A few collinear magnetic orders are tried wherever a moment survives, and the relaxation keeps the starting symmetry unless such an order lowers it. All this is at 0 K, for perfectly ordered crystals, without zero-point energy, spin–orbit coupling, a Hubbard U or long-range dispersion forces. VASP gives the energies, forces and stresses, and our own optimiser moves the atoms and the cell, with the stress corrected for the finite cutoff.", "caveats": ["Spin–orbit coupling, which is left out, may narrow this gap. In our tests on 207 iodides, pooled over methods from PBE and r²SCAN to hybrids and G₀W₀, it took 0.2 eV off the gap in the median, and up to 0.5."]}, "structure": {"cell": {"a": 7.381, "c": 22.569}, "sites": [["As", "6c", 0, 0, 0.202], ["I", "18f", 0.001, 0.318, 0.7459]], "relaxed_in": "LAK", "starting_structure": "a measured one from the Crystallography Open Database", "before_relaxation": {"space_group": "R-3", "cell": {"a": 7.208, "c": 21.436}, "sites": [["As", "6c", 0, 0, 0.1985], ["I", "18f", 0, 0.3182, 0.7489]]}}, "values": {"volume_Å3_per_atom": 44.37, "density_g_per_cm3": 4.26, "formation_energy_eV_per_atom": -0.184, "band_gap_eV": 2.4, "least_direct_gap_eV": 2.51, "magnetic_order": "none"}, "measured": ["Measured at an unlisted temperature: a = 7.208 Å and c = 21.436 Å (Trotter, Zeitschrift für Kristallographie 121, 81, 1965; COD 9008097). The relaxed volume is 10.4% larger. In the measured cell, the relaxed fractional coordinates put every atom within 0.08 Å of its measured place."], "notes_on_the_results": {"notes": ["Relaxed AsI₃: space group R-3, 8 atoms in the primitive cell, 44.37 Å³ per atom, 4.26 g/cm³", "Neighbours: As has 3 I at 2.62 Å [AsI₃ trigonal pyramid]. I has 1 As at 2.62 Å.", "The strongest bonds, judged by their lengths, form separate AsI₃ groups, and the shortest contact between those is As–I at 3.74 Å.", "Formation energy: −0.184 eV per atom, from grey As (space group R-3m) and solid I₂ (space group Cmce).", "Magnetism: no moments survive from a start with parallel spins.", "Band gap (LAK): 2.40 eV, indirect, from the zone-boundary point k = (0, 0, 1.5) to a point near k = (0.6, −0.3, 0.01). The least direct gap is 2.51 eV, at a point near k = (0, 0, 1). Spin–orbit coupling, which is left out, may narrow this gap. In our tests on 207 iodides, pooled over methods from PBE and r²SCAN to hybrids and G₀W₀, it took 0.2 eV off the gap in the median, and up to 0.5. Here k is in the reciprocal axes of the conventional cell."]}, "run_times": {"this_calculation": ["VASP, LAK single point (8 atoms, 16 k-points, spin-polarised, light settings): 1.9 min on 4 vCPUs (AMD EPYC).", "The learned potential PET-OMat, finite-difference Hessian to precondition DFT's relaxation, 2 runs (8 atoms): 12 to 13 s each on 4 vCPUs (AMD EPYC).", "VASP, LAK relaxation (8 atoms, 16 k-points, 7 steps): 3.7 min on 4 vCPUs (AMD EPYC).", "VASP, LAK relaxation (8 atoms, 4×4×4 k-mesh, 4 steps): 3.3 min on 16 vCPUs (Intel Xeon).", "VASP, LAK single point with band energies (8 atoms, 25 k-points, bands at 79 k-points): 11 min on 4 vCPUs (AMD EPYC).", "Together these used 2.0 vCPU-hours."]}}